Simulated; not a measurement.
{"step": "Ir(CH2CHCH2)2* → Ir(CH2CHCH2)* + CH2CHCH2*", "face": "Ir(111)", "about": "Part of a network of reactions for the thermal atomic layer deposition of Ir on itself. The slab was cut from the crystal at rev-vdW-DF2's lattice (a = 3.859 Å), and is 11.1 Å thick, with its lowest 67% of atoms held. In rev-vdW-DF2's tests of this slab with Cl, CO and an adatom, a finer k-mesh than the energies' moved an energy of adsorption by up to 0.02 eV (1.0%), a wider cell (where the site was the same) by 0.05 eV (2.3%), and more held layers by 0.06 eV (2.9%), where the percentages are of those energies' mean size.", "method": "Plane-wave PAW DFT in our DFT code. rev-vdW-DF2 made the structures and vibrations, from starts that learned potentials proposed, and r²SCAN+rVV10, optB88-vdW and RPBE are single points on those structures. optB88-vdW is close kin to rev-vdW-DF2, so their agreement shows little, and RPBE has no dispersion, so it binds large fragments too weakly. A star marks what is adsorbed. Each fragment is alone in its cell on a clean face, where a film that grows is crowded and rough. Energies are electronic, with no zero-point energy unless they say so. The slab is Ir96, with its lowest 64 atoms held, in a cell of 1.03 nm² by 30 Å, with a dipole correction. Its k-mesh is 2×2 shifted for structures and 3×3 shifted for energies, which are extrapolated from a Gaussian smearing of 0.2 eV. Each energy had a search for lower electronic states. rev-vdW-DF2's also tested for a magnet, and the other methods have spin only where it found one. Wavenumbers are with the slab held still, so by the reduced mass the stretch of a bond to one of its atoms is too low, by up to about half where that atom is much the lighter. Reactants and products are each at their lowest found, and apart, from runs that aren't among those timed here. Atoms count as bonded within 1.22 times the sum of their covalent radii plus 0.1 Å, and hollows of different stacking aren't told apart.", "search": "The learned potential PET-MAD began 32 scans, and refined the lowest, which it also tried at 24 other places. Another learned potential climbed from 32 copies of the lowest tops. DFT tried 2 of the lowest paths, and a lower one may exist. Moves between sites and conformers are taken to be faster than the step. One calculator jumped between all these structures, which is the likely cause of any warning on its trajectory's energy.", "known_errors": ["Against 15 barriers of small molecules on Ru, Rh, Ir and NiAl, derived from measurements (three are those of functionals that match molecular beams, one of them RPBE), the mean absolute error was 0.41 eV (46% of the mean size) in rev-vdW-DF2, 0.50 (55%) in r²SCAN+rVV10, 0.35 (39%) in optB88-vdW and 0.16 (18%) in RPBE. On average rev-vdW-DF2 put the 7 from the gas 0.56 eV (77%) too low, the 5 splittings on the surface 0.29 eV (31%) too low and the 3 recombinations 0.28 eV (22%) too high. In rev-vdW-DF2, 29 differences between them of over 0.2 eV (0.87 on average) were 58% off, and 86% had the right sign. So rev-vdW-DF2 missed our pass mark (0.2 eV and 25%, with differences under 50% off and 85% right in sign). RPBE met it. Trends between faces are barely tested. No measured case had a halogen, a precursor or a large ligand, or was on Mo or a silicide.", "In all 26 whole reactions that were checked against tabulated enthalpies (of metal halides, carbonyls and RuO₄), all four methods put the way from the gaseous precursor to the film too far uphill, by a mean 1.6 to 1.9 eV a molecule (47% to 57% of the mean size). Their spread doesn't show this error, and how it's shared among the steps is unknown.", "A random 162 steps were searched again on PET-MAD alone, about three times as hard and from another seed. In rev-vdW-DF2 its top was over 0.1 eV lower (about 14% of a typical barrier) in 24, and that much higher in 11. Only 10 of the lower ones were converged saddles that lead to the products, and those were at most 0.5 eV lower.", "As a test of the program alone, VASP made r²SCAN+rVV10 single points on the same structures for 1099 steps of smaller fragments without spin. Its barriers differed from our DFT code's by a mean 0.004 eV (0.6% of their mean size), and by at most 0.03."], "outcome": "The top is a saddle that was converged on DFT's forces, with a negative curvature along its mode. DFT relaxations from its two sides gave the structures before and after it. Those could stop at 0.05 eV/Å, so either may be a shelf and no true minimum. The saddle's mode hardly changes the reacting Ir–C distance, so it's mainly another motion, such as a turn, a slide or an approach to the slab.", "top_above_the_reactants_eV": {"rev-vdW-DF2": 0.59, "r²SCAN+rVV10": 0.66, "optB88-vdW": 0.6, "RPBE": 0.72, "range": "0.13 eV, 20% of their mean size (0.07 eV without RPBE)"}, "reaction_energy_eV": {"rev-vdW-DF2": -0.17, "r²SCAN+rVV10": -0.19, "optB88-vdW": -0.16, "RPBE": -0.45, "range": "0.29 eV, 120% of their mean size (0.03 eV without RPBE)", "signs": "agree"}, "rates": {"about": "By transition-state theory, at kT/h over the highest in free energy of the top and the two sides, with no tunnelling, diffusion or count of equivalent paths. Where two fragments meet, a constant is per site, and is to be multiplied by both coverages. The adsorbate's atoms vibrate harmonically on a rigid slab, with imaginary modes and those under 50 cm⁻¹ raised to that, which understates the entropy of what is loosely bound.", "°C": [200, 300, 400], "forward": {"rev-vdW-DF2_zero_point_change_to_the_top_eV": -0.08, "rev-vdW-DF2_prefactor_over_the_top_at_300_°C_per_s": "4.4e+12", "log10_rate_constant_per_s": {"rev-vdW-DF2": [7.2, 8.2, 8.9], "r²SCAN+rVV10": [6.4, 7.5, 8.3], "optB88-vdW": [7.0, 8.0, 8.8], "RPBE": [5.8, 7.0, 7.9], "range": [1.4, 1.2, 1.0], "range_without_RPBE": [0.8, 0.7, 0.6]}}, "backward": {"rev-vdW-DF2_zero_point_change_to_the_top_eV": -0.08, "rev-vdW-DF2_prefactor_over_the_top_at_300_°C_per_s": "2.1e+11", "log10_rate_constant_per_s": {"rev-vdW-DF2": [4.2, 5.4, 6.3], "r²SCAN+rVV10": [3.1, 4.5, 5.5], "optB88-vdW": [4.1, 5.3, 6.2], "RPBE": [-0.2, 1.8, 3.2], "range": [4.4, 3.6, 3.1], "range_without_RPBE": [1.1, 0.9, 0.8]}}}, "in_rev-vdW-DF2": {"apart": {"Ir(CH2CHCH2)2*": "Ir to 3 Ir; C to 1 Ir (×3)", "Ir(CH2CHCH2)*": "Ir to 3 Ir", "CH2CHCH2*": "C to 1 Ir (×2)"}, "along_the_path": {"before": {"eV_against_the_top_on_the_structures_mesh": -0.38, "parting_Ir1–C10_Å": 2.11, "bonded": "Ir to 3 Ir; C to 1 Ir (×3)"}, "top": {"eV_against_the_top_on_the_structures_mesh": 0.0, "parting_Ir1–C10_Å": 2.11, "bonded": "Ir to 3 Ir; C to 1 Ir (×3)"}, "after": {"eV_against_the_top_on_the_structures_mesh": -0.38, "parting_Ir1–C10_Å": 3.19, "bonded": "Ir to 3 Ir; C to 1 Ir (×4)"}}, "at_the_top": {"bonds_to_the_slab_Å": {"Ir1–Ir(s)": [2.6, 2.6, 2.6], "C7–Ir(s)": [2.14], "C13–Ir(s)": [2.21], "C15–Ir(s)": [2.13]}, "own_bonds_Å": {"Ir1–C2": 2.17, "Ir1–C5": 2.19, "C2–C5": 1.42, "C5–C7": 1.49, "Ir1–C10": 2.11, "Ir1–H12": 1.95, "C10–H12": 1.17, "C10–C13": 1.45, "C13–C15": 1.5}, "bader_charge_e": -0.1, "bader_charges_e": {"Ir1": 0.23, "C2": -0.14, "C5": -0.07, "C7": -0.1, "C10": -0.13, "C13": -0.08, "C15": -0.1}, "work_function_eV": {"clean": 5.75, "with_it": 4.49}, "d_band_centre_of_the_bonded_atoms_when_clean_eV": -2.13, "largest_move_of_a_slab_atom_Å": 0.12, "wavenumbers_cm-1": "129i 53 84 108 131 139 157 176 235 320 341 361 379 412 441 536 552 610 683 718 738 800 870 918 924 929 968 996 1008 1043 1054 1128 1134 1163 1194 1285 1323 1341 1387 1391 1444 2300 2913 2945 2971 2975 2994 3000 3009 3033 3074", "structure_Å": "Ir1 0.00 0.00 2.07; C2 -0.08 -1.15 3.90; H3 0.92 -1.39 4.28; H4 -0.74 -0.65 4.62; C5 -0.66 -1.93 2.87; H6 -1.75 -1.94 2.79; C7 0.02 -3.11 2.26; H8 -0.49 -4.04 2.58; H9 1.08 -3.17 2.58; C10 1.81 0.91 2.66; H11 2.51 0.17 3.06; H12 0.90 1.13 3.37; C13 2.42 2.15 2.21; H14 3.46 2.27 2.54; C15 1.63 3.42 2.16; H16 2.17 4.26 2.62; H17 0.62 3.32 2.59; Ir(s) -1.41 -0.81 0.03; Ir(s) 1.37 -0.82 0.02; Ir(s) -0.06 1.60 0.01; Ir(s) -0.02 -3.19 0.12; Ir(s) 2.73 1.56 0.10; Ir(s) 1.35 3.92 0.10"}}, "run_times": ["a search for a fragment's poses with the learned potential PET-MAD (113 atoms): 916 s on 16 vCPUs (AMD EPYC).", "a search for a step's saddles with the learned potential PET-MAD (113 atoms): 2,826 s on 16 vCPUs (AMD EPYC).", "rev-vdW-DF2 search for a saddle and its ends in our DFT code, with the learned potential PET-MAD choosing the steps, 2 runs (113 atoms): 1,177 to 2,300 s each on 16 vCPUs (AMD EPYC).", "rev-vdW-DF2 relaxation of a slab in our DFT code (96 atoms): 58 s on 16 vCPUs (AMD EPYC).", "rev-vdW-DF2 single point on a slab in our DFT code, with a search for lower electronic states, 3 runs (96 to 113 atoms): 37 to 845 s each on 16 vCPUs (AMD EPYC).", "r²SCAN+rVV10 single point on a slab in our DFT code, with a search for lower electronic states, 2 runs (96 to 113 atoms): 276 to 350 s each on 16 vCPUs (AMD EPYC).", "optB88-vdW single point on a slab in our DFT code, with a search for lower electronic states, 2 runs (96 to 113 atoms): 70 to 104 s each on 16 vCPUs (AMD EPYC).", "RPBE single point on a slab in our DFT code, with a search for lower electronic states, 2 runs (96 to 113 atoms): 52 to 96 s each on 16 vCPUs (AMD EPYC).", "searches for saddles and their ends with a learned potential, and not DFT (113 atoms): 29 s on one shared H100.", "rev-vdW-DF2 force constants of an adsorbate by finite differences in our DFT code, 3 runs (113 atoms): 1,262 to 1,785 s each on 16 vCPUs (AMD EPYC)."]}